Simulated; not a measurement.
{"formula": "Sr7Bi3N2", "space_group": "Cmmm", "property": "relaxed structure and formation energy", "method": {"name": "r²SCAN+rVV10", "program": "dft"}, "notes": ["A learned potential took the relaxation's first steps, and DFT finished it. No distortion of lower symmetry was looked for, except any that an order of spins or orbitals brings, so the crystal may be unstable against one.", "The values with spin–orbit coupling rest on a further run, with no atom moved. All the others leave it out.", "The hull is built from a list of measured and predicted phases of these elements, in the same method. Most of those were relaxed by a learned potential and then loosely by DFT, which in a few left the potential's cell as it was.", "Without spin–orbit coupling, which lowers free atoms of Tl, Pb, Bi and Po, the cohesive energy is too high.", "The states at the Fermi level are averaged over about 0.1 eV.", "A label such as Sr1 counts that element's sites, in the structure's order.", "The formation energy is relative to fcc Sr (ferromagnetic in r²SCAN+rVV10, unlike the real metal; the moments lower that metal by about 8 meV per Sr atom), rhombohedral Bi and N₂ molecules.", "Our list of phases has no other structure of this formula, so none was compared."], "structure": {"cell": {"a": 5.23, "b": 26.62, "c": 5.092}, "sites": [["Sr", "2a", 0, 0, 0], ["Sr", "4i", 0, 0.1958, 0], ["Sr", "4i", 0, 0.4014, 0], ["Sr", "4j", 0, 0.0974, 0.5], ["Bi", "2c", 0.5, 0, 0.5], ["Bi", "4j", 0, 0.3113, 0.5], ["N", "4i", 0, 0.0992, 0]], "relaxed_in": "r²SCAN+rVV10", "before_relaxation": {"source": "a calculated one from the Alexandria database", "space_group": "Cmmm", "cell": {"a": 5.292, "b": 26.964, "c": 5.155}, "sites": [["Sr", "2a", 0, 0, 0], ["Sr", "4i", 0, 0.195, 0], ["Sr", "4i", 0, 0.4015, 0], ["Sr", "4j", 0, 0.0976, 0.5], ["Bi", "2c", 0.5, 0, 0.5], ["Bi", "4j", 0, 0.3108, 0.5], ["N", "4i", 0, 0.0993, 0]]}}, "values": {"formation_energy_eV_per_atom": -1.032, "energy_above_hull_meV_per_atom": 67, "cohesive_energy_eV_per_atom": 3.6, "band_gap_eV": 0.0, "states_at_fermi_level_per_eV_per_atom": 0.5, "unenhanced_sommerfeld_coefficient_mJ_per_K2_per_mol_of_atoms": 1.18, "density_g_per_cm3": 5.94, "volume_Å3_per_atom": 29.54, "magnetic_order": "none", "formation_energy_with_spin_orbit_eV_per_atom": -1.03, "band_gap_with_spin_orbit_eV": 0.0, "states_at_fermi_level_with_spin_orbit_per_eV_per_atom": 0.4, "dimensions_of_bonding": 3, "is_polar": false, "nearest_neighbours_Å": {"Sr–N": 2.55, "Sr–Bi": 3.5}, "neighbours": {"Sr1, Sr3 and Sr4": "2 N at 2.55 to 2.64 Å (178 to 180° apart), 8 Sr at 3.63 to 3.70 Å and 4 Bi at 3.50 to 3.68 Å", "Sr2": "1 N at 2.57 Å, 6 Sr (2 at 3.65, 2 at 3.68 and 2 at 3.89 Å) and 6 Bi (4 at 3.65 and 2 at 3.99 Å)", "Bi1": "12 Sr (4 at 3.65, 4 at 3.66 and 4 at 3.68 Å) [cuboctahedron]", "Bi2": "10 Sr at 3.50 to 3.99 Å", "N": "6 Sr at 2.55 to 2.64 Å [NSr₆ octahedron]"}, "lowest_mixture_of_other_formulas": [{"formula": "Sr3BiN", "space_group": "Pm-3m", "share_of_atoms": 0.714, "formation_energy_eV_per_atom": -1.11, "structure_is_from": "the Materials Project"}, {"formula": "Sr4Bi3", "space_group": "Pbam", "share_of_atoms": 0.25, "formation_energy_eV_per_atom": -1.121, "structure_is_by_analogy": true}, {"formula": "SrN2", "space_group": "I4/mmm", "share_of_atoms": 0.036, "formation_energy_eV_per_atom": -0.73, "structure_is_from": "the Materials Project"}], "energy_above_that_mixture_meV_per_atom": 67}, "notes_on_the_results": {"notes": ["The Sr₄Bi₃ in the mixture lies 22 meV per atom below a measured form, which is in space group I-43d (COD 4344124).", "No moments survive from a start with parallel spins."], "on_the_method": {"known_error": "On compounds with a large volume per atom in our tests, it missed measured formation enthalpies by 0.06 eV per atom and volumes by 1.7% on average. Its competing phases and elements may have used any of our builds. Put on one zero, their energies agreed within 0.13 meV per atom in nine of ten, but about one magnetic run in fifty ended in another state."}}, "run_times": {"relaxation_and_ground_state": ["The learned potential PET-MAD, first guess at the structure, which DFT may not use (12 atoms): 11 s on 4 vCPUs (AMD EPYC).", "r²SCAN+rVV10 single point, 2 runs (12 atoms): 9 s (100 k-points, light settings) and 23 s (30 k-points, spin-polarised) on 4 vCPUs (AMD EPYC).", "r²SCAN+rVV10 single point, 2 runs (12 atoms): 11 s (240 k-points) and 11 s (100 k-points, spin-polarised, light settings) on 16 vCPUs (AMD EPYC).", "r²SCAN+rVV10 relaxation (12 atoms, 100 k-points, 6 steps): 15 s on 16 vCPUs (AMD EPYC).", "r²SCAN+rVV10 single point with band energies (12 atoms, 128 k-points, bands at 125 k-points): 15 s on 16 vCPUs (AMD EPYC).", "r²SCAN+rVV10 single point with density of states (12 atoms, 60 k-points, 480-point k-mesh for the density of states): 17 s on 16 vCPUs (AMD EPYC).", "r²SCAN+rVV10+SOC single point with density of states (12 atoms, 60 k-points, 480-point k-mesh for the density of states): 29 s on 16 vCPUs (AMD EPYC).", "Together these used 29 vCPU-minutes."]}}